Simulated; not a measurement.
{"series": "Guests put into the same voids of amorphous Ti₃₇Al₂₇C₃₆, in which only the guest changes", "guest": "Bi", "host": "amorphous Ti₃₇Al₂₇C₃₆", "what": "One extra Bi atom, put in turn into each cell's roomiest void and the roomiest that lies 4.5 Å or more from that, and the lowest way that was found out of the place in which it comes to rest. That can be the site of a host atom, which it has pushed away. These are single hops, often uphill or with neighbours moving too, and not a path across the film.", "method": "Plane-wave PAW DFT in our DFT code, in neutral cells at the host's own lattice, with a Gaussian smearing of 0.1 eV and no vibrational terms. r²SCAN relaxed the atoms to about 0.025 eV/Å, and ran climbing-image elastic bands to 0.06, at the one k-point (¼, ¼, ¼) and without the program's default test that a top has only one unstable direction. Its energies are single points with a search for lower electronic states, on a shifted 2×2×2 mesh, with a smooth cutoff centred on 510 eV, and are extrapolated to no smearing. PBEsol and RPBE have the same structures, scaled to the host's volume in that functional, with no relaxation or search of their own, so a very low barrier can come out negative. They start from r²SCAN's state, or for a foreign guest from V to Ni afresh, with a moment on it.", "search": "The learned potential PET-MAD-S 1.6 let the guest fall, up to six times, to any lower state that it found within 2 Å or behind a barrier under 0.3 eV. It then pulled it in up to 16 directions until it rested in a well 2 Å or more away, and relaxed up to six of those paths. r²SCAN ran up to four of the lowest. From r²SCAN's start, another learned potential then made bands to up to 32 points around the guest, and r²SCAN ran up to three of the lowest. Where r²SCAN met a lower start, both searches proposed again from there, for up to six rounds in all. r²SCAN's lowest band from the last start that moves the guest 1.8 Å or more is given, with any that ends in a well preferred.", "definitions": "The solution energy is the cell's with the guest, less the host's and that of an atom of the guest's element. Where the host relaxed to a lower state once the guest was taken out, that state is the reference (host_settled_by_eV). The barrier is the path's top over its start, and the top over the element is the sum of those two. Any settling of the glass along the path counts in its top and end. Where the guest's resting place includes the chief moves of a still lower state, which the same cell reached once a guest was taken out in another run, that one is the reference (host_settled_in_another_run_by_eV). An element's reference is its crystal, relaxed in each functional: rhombohedral Bi. A rate is (kT/h) exp(−barrier/kT), with that prefactor assumed, for a guest that is already at the start. It ignores the hop back, and so is no rate of diffusion. Neighbours lie within 0.45 Å of the sum of the two covalent radii. Charges and volumes are Bader's, and are null where the program warned of unstable basins at or beside the guest, and for Be, whose charges proved erratic. Moments are Hirshfeld's, and in a host that is otherwise no magnet a small one on the cell alone may be an artefact. atoms_near lists those within 3.6 Å of the guest, by their x, y and z from it in Å. band is at the one k-point, and gives each image's distance of the guest from its start in Å, and its energy in eV. Of the other bands, an unfinished one was usually stopped as too high, so its top is no saddle, and one to no well ends under 0.05 eV below its top. band's_warnings are the program's own codes. estimated_change_at_a_relaxed_volume_eV comes from the pressures and the bulk modulus, and isn't included in any value.", "lab_check": "This missed its check. It rests on three loose measurements of Cu's activation energy, with a mark of 25% on average. The last probably includes the energy of solution, and our mean top over the element is 58% under it. We found no value that we could use for amorphous Ta–N, Ta–Si–N, Ti–Si–N, W–N or a carbide. In 32 scored cases in metallic glasses the same barrier was on average 53% off, and too low in all. So these single hops' barriers and rates shouldn't be taken for those of long-range diffusion. No solution energy was checked.", "known_errors": "Sites differ, so in nitrides and carbides a case's mean solution energy has a standard error of about 0.24 eV (34% of its typical size), and its mean barrier one of 0.23 eV (18%). In other hosts those are 0.16 eV (26%) and 0.18 eV (16%). A missed path leaves a barrier too high, and a missed site leaves a solution energy too high and usually its barrier too low. A settling of the glass that no run exposed counts as binding, and leaves a solution energy too low. The later rounds of the search lowered the first round's top by over 0.1 eV in 161 of 791 voids. In 5% of hops the motion across the top is chiefly the host's, so the barrier of the guest's own step may differ. In 15 cases, a search twice as hard from another seed moved 90 solution energies by a mean of 0.24 eV (31% of their mean size): 22 down and 14 up by over 0.1 eV, and at worst by 2.0. It moved 88 barriers by a mean of 0.29 eV (22% of their mean size): 22 down and 24 up by over 0.1 eV, and at worst by 2.5. It moved those 15 cases' mean barriers by a mean of 0.16 eV (12% of their mean size). Going from the one k-point to the mesh moved 1309 barriers of voids and vacancies by a mean of 0.05 eV (5% of their mean size), and a 3×3×3 mesh then moved 16 voids' barriers by a mean of 0.02 eV (1% of their mean size). VASP's r²SCAN, on the same structures, differed from 23 barriers by a mean of 0.005 eV (0.5% of their mean size). The test of a top's order left 13 voids' barriers unchanged, 12 of them in metallic glasses. Three more, in trial cells of nitrides, gave no comparison, as the repeat found a lower start. No larger cell was tried.", "the_host": {"cells": "3 periodic cells with no surface, chosen from four or five for a low energy and no strong Bragg peak, though so small a cell can be partly ordered or demixed. Learned potentials quenched them from the melt (NEP89, under 1 GPa, at about 8 and 10 K/ps; PET-MAD-S 1.6 at about 200 K/ps). The learned PET-MAD-S 1.6 annealed each briefly and kept whichever of 550 or more local disturbances, swaps of unlike atoms among them, lowered it, and r²SCAN relaxed it to about zero stress. Such a glass can still settle further, and a deposited film can be more porous, less pure or crystalline.", "atoms_in_a_cell": {"Al": 30, "C": 40, "Ti": 40}, "in_r²SCAN_without_spin": {"density_g_cm3": 3.9, "one_cell's_rough_bulk_modulus_GPa": 140, "states_at_the_Fermi_level_per_eV_and_atom": 0.38}}, "over_the_voids": {"solution_energy_eV": {"count": 6, "mean": {"r²SCAN": 2.06, "PBEsol": 1.79, "RPBE": 2.02}, "r²SCAN's_range": [0.63, 2.85], "r²SCAN's_standard_error": 0.33, "methods'_agreement_beyond_0.05_eV": {"on_each_member's_sign": {"agree": 6, "disagree": 0}, "on_each_pair's_order": {"agree": 12, "disagree": 0, "too_close_to_tell": 3}}}, "barrier_eV": {"count": 6, "mean": {"r²SCAN": 1.36, "PBEsol": 1.3, "RPBE": 1.24}, "r²SCAN's_range": [0.55, 2.28], "r²SCAN's_standard_error": 0.27, "methods'_agreement_beyond_0.05_eV": {"on_each_member's_sign": {"agree": 6, "disagree": 0}, "on_each_pair's_order": {"agree": 14, "disagree": 1}}}, "top_over_the_element_eV": {"count": 6, "mean": {"r²SCAN": 3.42, "PBEsol": 3.09, "RPBE": 3.26}, "r²SCAN's_range": [2.52, 4.76], "r²SCAN's_standard_error": 0.33, "methods'_agreement_beyond_0.05_eV": {"on_each_member's_sign": {"agree": 6, "disagree": 0}, "on_each_pair's_order": {"agree": 14, "disagree": 0, "too_close_to_tell": 1}}}}, "voids": [{"cell": 1, "doubts": ["Some of these results are doubtful; see the notes after them."], "solution_energy_eV": {"r²SCAN": 0.63, "PBEsol": 0.2, "RPBE": 0.72}, "barrier_eV": {"r²SCAN": 2.28, "PBEsol": 2.41, "RPBE": 2.2}, "top_over_the_element_eV": {"r²SCAN": 2.91, "PBEsol": 2.61, "RPBE": 2.92}, "end_over_start_eV": {"r²SCAN": 0.12, "PBEsol": 0.18, "RPBE": 0.13}, "log10_of_the_hop's_rate_per_s": {"100 °C": {"r²SCAN": -17.9, "PBEsol": -19.7, "RPBE": -16.8, "spread": 2.9}, "400 °C": {"r²SCAN": -3.9, "PBEsol": -4.9, "RPBE": -3.3, "spread": 1.6}}, "in_r²SCAN": {"start's_distance_from_the_void_Å": 1.7, "at_the_start": {"neighbours": {"Al": {"count": 3, "shortest_Å": 2.72, "mean_Å": 2.82}, "Ti": {"count": 5, "shortest_Å": 2.8, "mean_Å": 2.89}}, "charge_e": null, "moment_μB": 0.0, "atoms_near": "Al 2.69 0.43 -0.13; Al -2.69 0.49 -0.29; Ti -0.86 2.66 -0.21; Ti 1.64 -1.42 1.79; Ti -1.21 0.02 -2.55; C 2.37 -1.67 -0.21; Al -0.78 -2.50 1.41; Ti 0.66 -2.40 -1.63; Ti 1.06 2.06 -1.95; C -0.12 2.60 2.20; Al -2.57 0.06 2.25; Al -2.52 -2.14 -1.18; C 2.89 0.28 2.00; C -1.21 2.35 -2.37"}, "host_atoms_displaced_over_1_Å_at_the_start": {"Al": 2}, "rise_in_the_cell's_pressure_on_insertion_GPa": 2.03, "estimated_change_at_a_relaxed_volume_eV": {"solution_energy": -0.11, "barrier": -0.11}, "at_the_top": {"neighbours": {"Al": {"count": 3, "shortest_Å": 2.5, "mean_Å": 2.67}, "Ti": {"count": 5, "shortest_Å": 2.66, "mean_Å": 2.82}}, "charge_e": null, "moment_μB": 0.0, "atoms_near": "Al -0.97 -0.28 2.28; Al 2.56 0.46 0.33; Ti -1.56 0.05 -2.15; C 2.13 -1.68 0.24; Ti 0.79 2.12 -1.60; Ti 0.38 -2.47 -1.27; Ti -1.12 2.63 0.23; Al -2.85 0.29 0.41; Ti 1.44 -1.44 2.20; Al 1.44 -0.01 -2.94; C -1.50 2.38 -1.97; C -1.41 -2.13 -2.37; C 2.62 0.30 2.41"}, "moving_most_across_the_top": "Al, 2.5 Å from the guest", "at_the_end": {"neighbours": {"Al": {"count": 3, "shortest_Å": 2.78, "mean_Å": 2.84}, "Ti": {"count": 5, "shortest_Å": 2.72, "mean_Å": 2.91}}, "charge_e": -1.36, "volume_Å³": 30.7, "moment_μB": 0.0}, "jump_Å": 2.44, "neighbours_left_behind": 5, "other_atoms_that_moved_over_1_Å": ["Al 3.3"], "band": [[0.0, 0.0], [0.2, 0.56], [0.4, 1.39], [0.5, 2.25], [0.5, 1.53], [0.4, 1.63], [1.4, 1.06], [1.6, 0.6], [1.8, 0.48], [2.2, 0.53], [2.4, 0.08]], "other_bands'_tops_eV": ["3.30", "3.35", "3.35 (unfinished)", "4.16 (unfinished)"], "proposed_paths_that_gave_no_band": 1, "moved_with_spin": false, "rise_in_the_cell's_pressure_from_start_to_top_GPa": 0.8}, "notes_on_the_results": {"doubts": ["The motion across the top is chiefly that of other atoms, so the barrier of the hopping atom's own step may differ."]}}, {"cell": 1, "took_the_site_of_a_host_atom": "C", "solution_energy_eV": {"r²SCAN": 2.8, "PBEsol": 2.65, "RPBE": 2.71}, "barrier_eV": {"r²SCAN": 1.96, "PBEsol": 1.96, "RPBE": 1.71}, "top_over_the_element_eV": {"r²SCAN": 4.76, "PBEsol": 4.61, "RPBE": 4.42}, "end_over_start_eV": {"r²SCAN": 1.7, "PBEsol": 1.68, "RPBE": 1.5}, "log10_of_the_hop's_rate_per_s": {"100 °C": {"r²SCAN": -13.6, "PBEsol": -13.5, "RPBE": -10.1, "spread": 3.5}, "400 °C": {"r²SCAN": -1.5, "PBEsol": -1.5, "RPBE": 0.4, "spread": 1.9}}, "host_settled_in_another_run_by_eV": {"r²SCAN": 0.41}, "in_r²SCAN": {"start's_distance_from_the_void_Å": 2.1, "at_the_start": {"neighbours": {"Al": {"count": 3, "shortest_Å": 2.62, "mean_Å": 2.78}, "Ti": {"count": 5, "shortest_Å": 2.7, "mean_Å": 2.9}}, "charge_e": null, "moment_μB": 0.0, "atoms_near": "Al 2.09 0.25 -1.55; Al 0.84 -2.50 0.00; Ti -2.44 0.00 -1.16; Ti -1.21 1.93 1.54; Ti 1.97 1.81 1.03; Ti 0.35 -0.86 2.78; C -1.54 -1.43 2.19; Al -0.15 1.20 -2.84; C -2.92 1.13 0.51; Ti -0.26 -1.91 -2.60; C 2.58 -0.10 2.11; C 0.17 3.24 0.83; C 1.10 -0.36 -3.15; C -2.11 1.55 -2.36; Al -2.67 -2.21 0.74"}, "host_atoms_displaced_over_1_Å_at_the_start": {"Al": 1, "C": 3}, "rise_in_the_cell's_pressure_on_insertion_GPa": 3.67, "estimated_change_at_a_relaxed_volume_eV": {"solution_energy": -0.23, "barrier": -0.08}, "at_the_top": {"neighbours": {"Al": {"count": 4, "shortest_Å": 2.56, "mean_Å": 2.76}, "Ti": {"count": 5, "shortest_Å": 2.65, "mean_Å": 3.1}}, "charge_e": null, "moment_μB": 0.0, "atoms_near": "Al -1.56 0.12 -2.03; Ti 0.58 0.79 2.46; Al 1.22 -2.14 -1.10; Al -0.91 -2.20 1.37; C 2.23 1.01 1.31; C -0.27 -1.59 -2.35; Al 1.34 2.69 0.37; Ti -1.23 2.79 -0.36; C -1.26 2.11 1.88; Ti 1.30 1.80 -2.26; Ti 2.56 -1.08 1.63; C 0.71 -1.26 2.89; C -0.87 2.16 -2.29; C -0.09 2.91 1.69; Ti -3.22 -1.11 0.13; Al 3.24 -0.53 -0.97"}, "moving_most_across_the_top": "the guest", "at_the_end": {"neighbours": {"Al": {"count": 5, "shortest_Å": 2.72, "mean_Å": 2.85}, "C": {"count": 2, "shortest_Å": 2.47, "mean_Å": 2.58}, "Ti": {"count": 4, "shortest_Å": 2.75, "mean_Å": 2.95}}, "charge_e": null, "moment_μB": 0.0}, "jump_Å": 2.66, "neighbours_left_behind": 4, "other_atoms_that_moved_over_1_Å": ["Al 2.0", "Al 1.9", "Al 1.8", "C 1.3", "C 1.1"], "band": [[0.0, 0.0], [0.0, 0.22], [0.0, 0.29], [0.3, 0.67], [0.6, 1.27], [1.0, 1.32], [1.3, 1.4], [1.6, 1.79], [2.0, 2.06], [2.4, 1.9], [2.7, 1.75]], "other_bands'_tops_eV": ["2.27", "2.00 (to no well)", "2.96 (unfinished)", "3.32 (unfinished)"], "moved_with_spin": false, "rise_in_the_cell's_pressure_from_start_to_top_GPa": 0.41}}, {"cell": 2, "took_the_site_of_a_host_atom": "Al", "solution_energy_eV": {"r²SCAN": 1.96, "PBEsol": 1.73, "RPBE": 1.89}, "barrier_eV": {"r²SCAN": 0.55, "RPBE": 0.53}, "top_over_the_element_eV": {"r²SCAN": 2.52, "PBEsol": 2.08, "RPBE": 2.42}, "end_over_start_eV": {"r²SCAN": 0.49, "PBEsol": 0.43, "RPBE": 0.55}, "log10_of_the_hop's_rate_per_s": {"100 °C": {"r²SCAN": 5.4, "PBEsol": 8.2, "RPBE": 5.7, "spread": 2.8}, "400 °C": {"r²SCAN": 9.0, "PBEsol": 10.6, "RPBE": 9.2, "spread": 1.6}}, "in_r²SCAN": {"start's_distance_from_the_void_Å": 2.1, "at_the_start": {"neighbours": {"Al": {"count": 5, "shortest_Å": 2.78, "mean_Å": 2.85}, "Ti": {"count": 3, "shortest_Å": 2.81, "mean_Å": 2.91}}, "charge_e": null, "moment_μB": 0.0, "atoms_near": "Al -1.30 0.40 -2.42; Al -1.57 -2.06 1.01; Ti 2.80 -0.15 -0.16; Ti 1.45 2.08 -1.29; Al -1.68 2.31 0.23; Al 0.79 -2.74 -0.32; Al -0.27 -0.72 2.87; Ti 1.08 2.33 1.67; Al 2.19 -0.18 2.54; C 2.80 1.79 0.56; Al -1.50 -2.33 -1.90; C -2.66 1.54 -1.41"}, "host_atoms_displaced_over_1_Å_at_the_start": {"Al": 1}, "rise_in_the_cell's_pressure_on_insertion_GPa": 3.0, "estimated_change_at_a_relaxed_volume_eV": {"solution_energy": -0.3, "barrier": 0.07}, "at_the_top": {"neighbours": {"Al": {"count": 5, "shortest_Å": 2.64, "mean_Å": 2.84}, "Ti": {"count": 3, "shortest_Å": 2.76, "mean_Å": 2.9}}, "charge_e": null, "moment_μB": 0.0, "atoms_near": "Al -2.20 0.89 -1.15; Ti 2.30 0.58 1.42; Al 0.60 -2.20 -1.65; Al 0.14 -2.38 1.50; Al -2.25 -1.76 -0.63; Ti 2.04 0.29 -2.14; Ti 0.96 2.81 0.20; Al -0.60 0.26 2.93; C 2.56 1.62 -0.45; Al 2.82 -1.82 -0.22; Al -0.30 2.42 -2.34; Al -2.26 -1.40 2.22"}, "moving_most_across_the_top": "Al, 3.0 Å from the guest", "at_the_end": {"neighbours": {"Al": {"count": 4, "shortest_Å": 2.67, "mean_Å": 2.79}, "Ti": {"count": 4, "shortest_Å": 2.72, "mean_Å": 3.02}}, "charge_e": null, "moment_μB": 0.0}, "jump_Å": 4.06, "neighbours_left_behind": 7, "other_atoms_that_moved_over_1_Å": ["Al 2.7", "Al 1.9", "Al 1.2"], "band": [[0.0, 0.0], [0.4, 0.16], [1.3, 0.33], [1.6, 0.54], [1.9, 0.32], [2.2, 0.42], [2.8, 0.49], [3.3, 0.51], [3.6, 0.32], [3.8, 0.46], [4.1, 0.39]], "band's_warnings": ["neb_end_point"], "other_bands'_tops_eV": ["1.36", "1.97", "1.32 (unfinished)", "2.01 (unfinished)", "3.47 (unfinished)"], "moved_with_spin": false, "rise_in_the_cell's_pressure_from_start_to_top_GPa": -0.39}}, {"cell": 2, "took_the_site_of_a_host_atom": "Al", "solution_energy_eV": {"r²SCAN": 1.99, "PBEsol": 1.83, "RPBE": 2.04}, "barrier_eV": {"r²SCAN": 0.98, "PBEsol": 0.97, "RPBE": 0.86}, "top_over_the_element_eV": {"r²SCAN": 2.97, "PBEsol": 2.8, "RPBE": 2.9}, "end_over_start_eV": {"r²SCAN": 0.17, "PBEsol": 0.0, "RPBE": 0.16}, "log10_of_the_hop's_rate_per_s": {"100 °C": {"r²SCAN": -0.3, "PBEsol": -0.2, "RPBE": 1.2, "spread": 1.5}, "400 °C": {"r²SCAN": 5.8, "PBEsol": 5.9, "RPBE": 6.7, "spread": 0.9}}, "in_r²SCAN": {"start's_distance_from_the_void_Å": 1.5, "at_the_start": {"neighbours": {"Al": {"count": 4, "shortest_Å": 2.73, "mean_Å": 2.85}, "Ti": {"count": 4, "shortest_Å": 2.73, "mean_Å": 3.01}}, "charge_e": null, "moment_μB": 0.0, "atoms_near": "Ti -2.57 0.05 0.89; Al -0.02 0.81 -2.61; Al 2.42 -0.46 -1.39; Ti -0.41 -2.13 1.84; Al 1.57 2.25 -0.92; Al 2.16 -0.38 1.97; C -0.26 -3.02 0.00; C -1.98 2.24 0.84; Ti 0.15 -2.11 -2.34; Al 0.04 0.47 3.15; Ti -2.38 -0.52 -2.25; Al -0.44 3.45 0.33; C -1.78 1.72 -2.50; C 1.68 -2.27 2.20"}, "host_atoms_displaced_over_1_Å_at_the_start": {"Al": 2}, "rise_in_the_cell's_pressure_on_insertion_GPa": 2.44, "estimated_change_at_a_relaxed_volume_eV": {"solution_energy": -0.2, "barrier": -0.06}, "at_the_top": {"neighbours": {"Al": {"count": 3, "shortest_Å": 2.69, "mean_Å": 2.8}, "Ti": {"count": 4, "shortest_Å": 2.87, "mean_Å": 3.06}}, "charge_e": null, "moment_μB": 0.0, "atoms_near": "Al -0.60 0.88 -2.47; Al 1.80 -0.28 2.14; Ti -0.90 -2.04 1.80; Al 0.99 2.50 -1.06; Ti -2.79 0.21 0.87; C -0.76 -2.95 -0.04; Ti -0.37 -2.00 -2.31; Al -0.44 0.55 3.13; Al 2.59 0.57 -1.92; C 1.21 -2.17 2.20; Ti 1.39 -3.07 0.31; C -2.41 2.33 0.78; Al 3.30 1.23 0.47"}, "moving_most_across_the_top": "Al, 3.3 Å from the guest", "at_the_end": {"neighbours": {"Al": {"count": 6, "shortest_Å": 2.86, "mean_Å": 3.01}, "Ti": {"count": 3, "shortest_Å": 2.84, "mean_Å": 2.93}}, "charge_e": null, "moment_μB": 0.0}, "jump_Å": 2.32, "neighbours_left_behind": 3, "other_atoms_that_moved_over_1_Å": ["Al 2.7", "Al 2.1", "Al 1.7"], "band": [[0.0, 0.0], [0.2, 0.25], [0.3, 0.84], [0.5, 1.06], [0.7, 0.9], [1.1, 0.61], [1.7, 0.48], [2.3, 0.41], [2.4, 0.37], [2.3, 0.18]], "other_bands'_tops_eV": ["1.06", "1.91", "1.18 (to no well)"], "moved_with_spin": false, "rise_in_the_cell's_pressure_from_start_to_top_GPa": 0.36}}, {"cell": 3, "solution_energy_eV": {"r²SCAN": 2.14, "PBEsol": 1.81, "RPBE": 2.06}, "barrier_eV": {"r²SCAN": 1.38, "PBEsol": 1.25, "RPBE": 1.22}, "top_over_the_element_eV": {"r²SCAN": 3.51, "PBEsol": 3.06, "RPBE": 3.29}, "end_over_start_eV": {"r²SCAN": 1.06, "PBEsol": 0.96, "RPBE": 0.9}, "log10_of_the_hop's_rate_per_s": {"100 °C": {"r²SCAN": -5.7, "PBEsol": -4.0, "RPBE": -3.6, "spread": 2.1}, "400 °C": {"r²SCAN": 2.8, "PBEsol": 3.8, "RPBE": 4.0, "spread": 1.2}}, "in_r²SCAN": {"start's_distance_from_the_void_Å": 1.3, "at_the_start": {"neighbours": {"Al": {"count": 5, "shortest_Å": 2.66, "mean_Å": 2.79}, "Ti": {"count": 3, "shortest_Å": 2.92, "mean_Å": 3.15}}, "charge_e": null, "moment_μB": 0.0, "atoms_near": "Al 2.39 0.67 0.98; Al -1.88 -0.18 -1.88; Al -0.64 -1.29 2.40; Al 2.05 -1.33 -1.58; Al 0.27 -2.89 0.17; Ti -2.54 0.62 1.31; C 0.98 -0.14 -2.83; Ti -0.84 2.89 -0.49; C 0.41 2.88 0.98; C 1.41 2.29 1.71; Al -2.50 -2.01 0.30; C -3.31 -0.37 -0.51; Ti 2.13 1.53 -2.28; C -1.54 0.37 3.20"}, "host_atoms_displaced_over_1_Å_at_the_start": {"Al": 1, "C": 2}, "rise_in_the_cell's_pressure_on_insertion_GPa": 1.95, "estimated_change_at_a_relaxed_volume_eV": {"solution_energy": -0.11, "barrier": -0.02}, "at_the_top": {"neighbours": {"Al": {"count": 6, "shortest_Å": 2.62, "mean_Å": 2.86}, "Ti": {"count": 2, "shortest_Å": 3.01, "mean_Å": 3.02}}, "charge_e": null, "moment_μB": 0.0, "atoms_near": "Al 2.40 0.91 -0.52; Al -2.02 -1.61 0.68; Al -2.29 -0.35 -1.71; Al 0.22 2.89 -0.26; Al -0.72 1.72 2.30; Ti 0.65 -2.24 -1.90; Ti 1.75 0.38 2.43; Al 2.61 -1.63 0.56; Al -2.85 1.12 0.83; Al -0.25 0.94 -3.02; C 1.99 2.35 0.83; C -0.89 -1.08 -2.94; Al 0.51 -3.24 0.65; C -0.22 0.01 3.35"}, "moving_most_across_the_top": "the guest", "at_the_end": {"neighbours": {"Al": {"count": 5, "shortest_Å": 2.63, "mean_Å": 2.82}, "Ti": {"count": 3, "shortest_Å": 2.93, "mean_Å": 3.13}}, "charge_e": null, "moment_μB": 0.0}, "jump_Å": 3.82, "neighbours_left_behind": 7, "other_atoms_that_moved_over_1_Å": ["C 1.7", "Al 1.5", "C 1.1", "Al 1.0"], "band": [[0.0, 0.0], [0.4, 0.23], [0.8, 0.94], [3.5, 1.46], [3.9, 1.06], [4.4, 0.31], [3.9, 0.17], [3.6, 0.47], [3.8, 0.2], [4.4, 0.33], [3.8, 1.06]], "band's_warnings": ["neb_end_point"], "other_bands'_tops_eV": ["1.82 (unfinished)", "2.56 (unfinished)"], "moved_with_spin": false, "rise_in_the_cell's_pressure_from_start_to_top_GPa": 0.17}}, {"cell": 3, "took_the_site_of_a_host_atom": "Al", "solution_energy_eV": {"r²SCAN": 2.85, "PBEsol": 2.52, "RPBE": 2.7}, "barrier_eV": {"r²SCAN": 1.01, "PBEsol": 0.87, "RPBE": 0.92}, "top_over_the_element_eV": {"r²SCAN": 3.87, "PBEsol": 3.38, "RPBE": 3.62}, "end_over_start_eV": {"r²SCAN": 0.62, "PBEsol": 0.55, "RPBE": 0.6}, "log10_of_the_hop's_rate_per_s": {"100 °C": {"r²SCAN": -0.8, "PBEsol": 1.2, "RPBE": 0.4, "spread": 2.0}, "400 °C": {"r²SCAN": 5.5, "PBEsol": 6.7, "RPBE": 6.2, "spread": 1.2}}, "in_r²SCAN": {"start's_distance_from_the_void_Å": 3.5, "at_the_start": {"neighbours": {"Al": {"count": 6, "shortest_Å": 2.87, "mean_Å": 2.99}, "Ti": {"count": 5, "shortest_Å": 2.84, "mean_Å": 2.88}}, "charge_e": null, "moment_μB": 0.0, "atoms_near": "Ti -2.12 -0.91 -1.65; Ti 0.89 -1.20 -2.42; Ti -0.40 1.58 2.34; Ti -2.19 -0.95 1.58; Al 2.24 1.36 1.16; Al 0.07 -2.88 -0.31; Al -0.21 1.46 -2.58; Ti 1.26 -1.03 2.50; Al -0.37 3.00 0.09; Al 2.49 -1.80 -0.06; Al -2.62 1.58 -0.29; Al 2.73 0.73 -1.39; C -0.88 -0.36 3.19; C -2.72 1.05 1.73; C -0.93 -2.54 -2.10"}, "host_atoms_displaced_over_1_Å_at_the_start": {"Al": 2}, "rise_in_the_cell's_pressure_on_insertion_GPa": 2.61, "estimated_change_at_a_relaxed_volume_eV": {"solution_energy": -0.2, "barrier": -0.1}, "at_the_top": {"neighbours": {"Al": {"count": 6, "shortest_Å": 2.75, "mean_Å": 2.95}, "Ti": {"count": 3, "shortest_Å": 2.78, "mean_Å": 2.94}}, "charge_e": null, "moment_μB": 0.0, "atoms_near": "Al -0.48 2.29 1.44; Ti 0.94 -2.20 -1.40; Ti -2.04 -1.84 -0.59; Al -2.60 0.60 0.92; Al 2.92 -0.29 -0.38; Al 1.87 2.30 -0.30; Al 2.19 0.26 2.14; Al -1.89 1.57 -1.95; Ti -0.35 0.31 3.21"}, "moving_most_across_the_top": "the guest", "at_the_end": {"neighbours": {"Al": {"count": 6, "shortest_Å": 2.86, "mean_Å": 2.95}, "Ti": {"count": 3, "shortest_Å": 2.83, "mean_Å": 3.09}}, "charge_e": null, "moment_μB": 0.0}, "jump_Å": 2.51, "neighbours_left_behind": 6, "other_atoms_that_moved_over_1_Å": ["Al 2.4", "C 1.0"], "band": [[0.0, 0.0], [0.1, 0.21], [0.1, 0.46], [0.1, 0.11], [0.1, 0.29], [0.2, 0.8], [0.2, 0.46], [0.7, 0.73], [1.5, 1.1], [2.2, 0.87], [2.5, 0.73]], "other_bands'_tops_eV": ["1.65", "2.56", "3.47 (unfinished)"], "moved_with_spin": false, "rise_in_the_cell's_pressure_from_start_to_top_GPa": 0.58}}], "run_times": ["a search for paths on the learned potential PET-MAD-S 1.6 (111 atoms): 3,655 s on 16 vCPUs (AMD EPYC).", "r²SCAN relaxations and elastic bands in our DFT code, for a guest in a void, 15 runs (111 atoms): 29 to 102 s each on one H100.", "searches for saddles and their ends with a learned potential, and not DFT, 6 runs (111 atoms): 37 to 105 s each on one shared H100.", "searches for lower electronic states, and single points in r²SCAN, PBEsol and RPBE, in our DFT code, 6 runs (111 atoms): 65 to 71 s each on one H100.", "a search for paths on the learned potential PET-MAD-S 1.6, 3 runs (111 atoms): 1,361 to 2,605 s each on 4 vCPUs (AMD EPYC, Intel Xeon).", "r²SCAN relaxation of an element's crystal in our DFT code (2 atoms): 18 s on 8 vCPUs (AMD EPYC).", "PBEsol relaxation of an element's crystal in our DFT code (2 atoms): 12 s on 8 vCPUs (AMD EPYC).", "RPBE relaxation of an element's crystal in our DFT code (2 atoms): 13 s on 8 vCPUs (AMD EPYC).", "searches for lower electronic states, and single points in r²SCAN, PBEsol and RPBE, in our DFT code, 3 runs (110 atoms): 23 to 27 s each on one H200."]}